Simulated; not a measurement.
{"formula": "Ca2YSc", "space_group": "P4mm", "property": "magnetic ground state among collinear orders", "method": {"name": "r²SCAN", "program": "dft", "known_error": "On metals with no moment on V to Ni or in an f shell in our tests, it told rightly whether a magnet has a net moment or is an antiferromagnet in 4 of 7, gave moments to 7 of 18 that have no magnetic order, and made weak magnets' moments several times too large. Its competing phases and elements may have used any of our builds. Put on one zero, their energies agreed within 0.13 meV per atom in nine of ten, but about one magnetic run in fifty ended in another state."}, "notes": ["The moments are spins alone, and a site's is that within a sphere whose radius is about 0.4 of its atom's shortest bond.", "r²SCAN can give a metal moments that are too large, or that the real one lacks, and can choose the wrong order."], "caution": "Some of these results are doubtful; see the notes after them.", "structure": {"cell": {"a": 3.779, "c": 9.902}, "sites": [["Ca", "1a", 0, 0, 0], ["Ca", "1b", 0.5, 0.5, 0.2961], ["Y", "1a", 0, 0, 0.5686], ["Sc", "1b", 0.5, 0.5, 0.7641]], "relaxed_in": "r²SCAN", "starting_structure": "a calculated one from the Alexandria database"}, "values": {"magnetic_order": "ferromagnetic", "kind_of_order_is_decided_in_this_method": true, "net_moment_μB_per_formula_unit": 0.83, "magnetisation_T": 0.068, "site_moments_μB": {"Y": 0.21, "Sc": 0.24}, "spin_polarisation_at_fermi_level_percent": -37, "list_of_orders": [{"order": "parallel spins", "energy_meV_per_magnetic_atom": 0}, {"order": "spins opposed in none of the Y–Y pairs at 3.78 Å and all of the Sc–Y pairs at 8.39 Å", "energy_meV_per_magnetic_atom": 9.3}, {"order": "spins opposed in 1/4 of the Y–Y pairs at 3.78 Å and all of the Sc–Y pairs at 8.39 Å (0.1 μB on Sc)", "energy_meV_per_magnetic_atom": 11.1}]}, "ground_state": {"method": "r²SCAN", "program": "dft", "energy_above_hull_meV_per_atom": 104}, "notes_on_the_results": {"notes": ["By their coarse meshes of k-points, the list's energies can be several meV off.", "The polarisation is averaged over about 0.1 eV, and is negative since it favours the minority spin.", "This is the lowest state found from eight collinear starts. The list's distances and energies, per Y or Sc atom, are from rougher runs with fewer k-points, on the structure relaxed from parallel spins. With the two compared states relaxed and with the full k-points, the best other state lies 5.7 meV per Y or Sc atom higher. The list leaves out the state without moments, which lies at +30.", "The best other state has relaxed into a structure that differs from the ground state's by a strain of up to 2.7% and shifts of up to 0.04 Å. A start with parallel spins that is relaxed from there reaches no clearly lower form."]}}